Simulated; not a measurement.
{"formula": "Li4PdSnO6", "space_group": "C2", "property": "relaxed structure and formation energy", "method": {"name": "r²SCAN", "program": "dft", "known_error": "On oxides and halides in our tests, it missed measured formation enthalpies by 0.07 eV per atom and volumes by 1% on average. Its competing phases and elements may have used any of our builds. Put on one zero, their energies agreed within 0.13 meV per atom in nine of ten, but about one magnetic run in fifty ended in another state."}, "notes": ["A learned potential took the relaxation's first steps, and DFT finished it. No distortion of lower symmetry was looked for, except any that an order of spins or orbitals brings, so the crystal may be unstable against one.", "The values with spin–orbit coupling rest on a further run, with no atom moved. All the others leave it out.", "The hull is built from a list of measured and predicted phases of these elements, in the same method. Most of those were relaxed by a learned potential and then loosely by DFT, which in a few left the potential's cell as it was.", "In our tests the cohesive energies of 22 transition metals missed by 0.4 eV per atom on average, and a compound carries its elements' errors in proportion.", "A label such as Li1 counts that element's sites, in the structure's order.", "The formation energy is relative to bcc Li, fcc Pd (ferromagnetic in r²SCAN, unlike the real metal; the moments lower that metal by about 10 meV per Pd atom), grey Sn and O₂ molecules.", "Our list of phases has no other structure of this formula, so none was compared.", "The gap of an oxide of Zn, Cd, In or tetravalent Sn in r²SCAN is often half the real one."], "values": {"formation_energy_eV_per_atom": -1.754, "energy_above_hull_meV_per_atom": 0, "cohesive_energy_eV_per_atom": 4.31, "band_gap_eV": 2.3, "gap_is_direct": false, "least_direct_gap_eV": 2.4, "density_g_per_cm3": 5.09, "volume_Å3_per_atom": 9.48, "magnetic_order": "none", "formation_energy_with_spin_orbit_eV_per_atom": -1.754, "band_gap_with_spin_orbit_eV": 2.29, "least_direct_gap_with_spin_orbit_eV": 2.4, "dimensions_of_bonding": 3, "is_polar": true, "nearest_neighbours_Å": {"Pd–O": 2.01, "Li–O": 2.04, "Sn–O": 2.07}, "neighbours": {"Li1": "6 O (2 at 2.04, 2 at 2.07 and 2 at 2.40 Å) [LiO₆ octahedron, uneven bonds, angles 81 to 98°]", "Li2, Li3 and Li4": "6 O at 2.09 to 2.23 Å [LiO₆ octahedron, angles 83 to 100°]", "Pd": "6 O (4 at 2.01 and 2 at 2.03 Å) [PdO₆ octahedron]", "Sn": "6 O at 2.07 Å [SnO₆ octahedron, angles 84 to 93°]", "O1, O2 and O3": "1 Pd at 2.01 to 2.03 Å, 4 Li at 2.04 to 2.40 Å and 1 Sn at 2.07 Å"}, "shortest_distances_of_other_pairs_Å": {"Li–Li": 2.79, "Li–Pd": 2.87, "Li–Sn": 2.99, "Pd–Sn": 3.0}, "lowest_mixture_of_other_formulas": [{"formula": "Li2PdO3", "space_group": "C2/m", "share_of_atoms": 0.5, "formation_energy_eV_per_atom": -1.443, "structure_is_from": "the Materials Project"}, {"formula": "Li2SnO3", "space_group": "C2/c", "share_of_atoms": 0.5, "formation_energy_eV_per_atom": -2.061}], "energy_above_that_mixture_meV_per_atom": -3}, "structure": {"cell": {"a": 5.19, "b": 9.042, "c": 5.132, "beta": 109.05}, "sites": [["Li", "2a", 0, 0, 0], ["Li", "2a", 0, 0.3082, 0], ["Li", "2a", 0, 0.6288, 0], ["Li", "2b", 0, 0.4755, 0.5], ["Pd", "2b", 0, 0.1427, 0.5], ["Sn", "2b", 0, 0.8102, 0.5], ["O", "4c", 0.2275, 0.9797, 0.7379], ["O", "4c", 0.2444, 0.149, 0.2659], ["O", "4c", 0.2432, 0.2983, 0.7339]], "relaxed_in": "r²SCAN", "before_relaxation": {"source": "a calculated one from the Open Quantum Materials Database", "space_group": "C2", "cell": {"a": 5.209, "b": 9.044, "c": 5.142, "beta": 109.46}, "sites": [["Li", "2a", 0, 0, 0], ["Li", "2a", 0, 0.3133, 0], ["Li", "2a", 0, 0.6348, 0], ["Li", "2b", 0, 0.48, 0.5], ["Pd", "2b", 0, 0.1473, 0.5], ["Sn", "2b", 0, 0.8148, 0.5], ["O", "4c", 0.2326, 0.9841, 0.7422], ["O", "4c", 0.2436, 0.1523, 0.2631], ["O", "4c", 0.2461, 0.3047, 0.7388]]}}, "notes_on_the_results": {"notes": ["Through their 6 O, Li1 to Li3 each share edges with 8 Li, 2 Pd and 2 Sn, and corners with 2 Li (Li–O–Li 173 to 176°), 2 Pd and 2 Sn. Through its 6 O, Li4 shares edges with 6 Li, 3 Pd and 3 Sn, and corners with 6 Li (Li–O–Li 173 to 176°). Through its 6 O, Pd shares edges with 9 Li and 3 Sn, and corners with 6 Li. Through its 6 O, Sn shares edges with 9 Li and 3 Pd, and corners with 6 Li.", "The relaxed crystal is itself among the listed phases, one from OQMD.", "No moments survive from a start with parallel spins.", "The band gap is indirect, from a point near k = (0.55, 0, −0.6) to the zone-boundary point k = (0, 1, 0.5). The least direct gap lies at the zone-boundary point k = (0, 1, 0.5). Here k is in the reciprocal axes of the conventional cell."]}, "run_times": {"relaxation_and_ground_state": ["The learned potential PET-MAD, first guess at the structure, which DFT may not use (12 atoms): 15 s on 4 vCPUs (AMD EPYC).", "r²SCAN single point, 3 runs (12 atoms): from 12 s (60 k-points) to 36 s (336 k-points) on 4 vCPUs (Intel Xeon), summing to 76 s.", "r²SCAN relaxation (12 atoms, 100 k-points, 5 steps): 24 s on 4 vCPUs (Intel Xeon).", "r²SCAN single point with band energies (12 atoms, 100 k-points, bands at 152 k-points): 8 s on 16 vCPUs (AMD EPYC).", "r²SCAN single point with band energies, 2 runs (12 atoms, 100 k-points): 16 s (bands at 29 k-points) and 18 s (bands at 17 k-points) on 4 vCPUs (Intel Xeon).", "r²SCAN+SOC single point with band energies (12 atoms, 60 k-points, bands at 11 k-points): 13 s on 16 vCPUs (Intel Xeon).", "Together these used 16 vCPU-minutes."]}}